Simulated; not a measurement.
{"formula": "Zr6RuSb2", "space_group": "P-62m", "property": "orbital make-up of the electronic states", "method": {"name": "r²SCAN, with Löwdin's projections of the states", "program": "our DFT code", "known_error": "In our tests on 61 crystals, our DFT code and VASP agreed within 0.05 eV on a centre and 1 point on a share nine times in ten, but another choice of orbitals often changes a share by 10 to 60% of itself, and typically moves a centre by 0.1 eV, or by 0.3 for an early metal's d and 0.7 for a metal's p."}, "notes": ["Our DFT code projects the states on free atoms' orbitals, made orthogonal by Löwdin's method, and our own script averages over energy, so counts and shares are approximate.", "A shell's centre is the mean energy of the middle 80% of its filled states, over all its element's atoms, and its marks are the means around their 10% and 90% points. Its count includes its share of the bonds, so a formally empty shell has one too.", "Energies are from the Fermi level, and states are counted down to −12 eV, or −17 for Zr 4d, Sb 5s and Sb 5p. A shell may have gaps between its marks, so its centre is a mean and needn't be a level. Weight in a distant band can pull a mark far out, and the centre too.", "Densities of states are of both spins, and are converged to about 5%, except beside narrow peaks and in dips. Those at the Fermi level are averaged over about 0.1 eV, so beside a steep edge they take in its tail.", "The rest of the states lies in shells that aren't named, such as most elements' outer s, or in no orbital, as between the atoms. Most metals' empty p shells aren't projected on, so their neighbours' counts and shares take in part of that weight.", "These states are calculated without spin–orbit coupling, which would split Sb 5p."], "structure": {"cell": {"a": 7.874, "c": 3.649}, "sites": [["Zr", "3f", 0.4045, 0, 0], ["Zr", "3g", 0.7533, 0, 0.5], ["Ru", "1a", 0, 0, 0], ["Sb", "2d", "1/3", "2/3", 0.5]], "relaxed_in": "r²SCAN", "starting_structure": "a calculated one, made by putting other elements into a structure from the Materials Project or the Crystallography Open Database and relaxing it with the learned potential PET-OMat"}, "values": {"filled_shells": {"Zr 4d": {"electrons_per_atom": 3.1, "centre_eV": -1.75, "lower_mark_eV": -4.3, "upper_mark_eV": -0.3}, "Ru 4d": {"electrons_per_atom": 7.3, "centre_eV": -2.59, "lower_mark_eV": -3.4, "upper_mark_eV": -1.1}, "Sb 5s": {"electrons_per_atom": 1.5, "centre_eV": -10.2, "lower_mark_eV": -10.9, "upper_mark_eV": -7.9}, "Sb 5p": {"electrons_per_atom": 3.6, "centre_eV": -3.6, "lower_mark_eV": -5.0, "upper_mark_eV": -1.5}}, "states_at_the_fermi_level_per_eV_per_atom": 0.96, "mean_states_per_eV_per_atom_in_ranges_from_the_fermi_level": {"−1.5 to 0 eV": 0.99, "−0.3 to 0 eV": 0.98, "0 to 0.3 eV": 0.71, "0 to 1.5 eV": 0.68}, "shares_at_the_fermi_level_percent": {"Zr 4d": 75, "Ru 4d": 10, "Sb 5p": 2, "the rest": 13}, "states_at_the_fermi_level_per_eV_per_atom_of_its_element": {"Zr 4d": 1.08, "Ru 4d": 0.84, "Sb 5s": 0.009, "Sb 5p": 0.087}}, "ground_state": {"method": "r²SCAN", "program": "our DFT code", "energy_above_hull_meV_per_atom": 7, "magnetic_order": "none"}, "notes_on_the_results": {"notes": ["Within 1.5 eV of the Fermi level the density of states, per eV and atom and averaged over about 0.1 eV, is highest (1.31) at −1.00 eV. It stays above half of that from −1.48 to +0.23 eV. Within 1.5 eV of the Fermi level it is lowest (0.49) at +0.85 eV."]}, "run_times": {"this_property": ["Our DFT code, r²SCAN single point with density of states (9 atoms, 250 k-points, 1,800-point k-mesh for the density of states): 25 s on 16 vCPUs (AMD EPYC)."]}}